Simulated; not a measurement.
{"formula": "LiY4Ru3", "space_group": "P4/mmm", "property": "optical response and colour of a metal", "method": {"name": "r²SCAN", "program": "dft", "known_error": "In our tests on 21 metals, its reflectance near 633 nm missed the measured one by 4 percentage points in the median, but by 19 to 28 in copper, TiN and AuAl₂, and in an earlier test by 38 in VN."}, "notes": ["The spectrum is that of independent particles, without local fields or spin–orbit coupling. The free electrons' damping isn't calculated, but taken as 0.1 eV. The transitions between bands are smeared by 0.1 eV, and their lifetimes, which would smooth peaks and dips, are left out.", "A reflectance is a flat surface's at normal incidence, and the colour is that of its mirror reflection in daylight. They and ε are means over polarisations. The film is free-standing and has that mean ε, and the sunlight is AM1.5G. The sphere is far smaller than the wavelength, and a value for a range is a mean over photon energy. The dip is the lowest clear local minimum from 390 to 750 nm, and its place is only rough.", "The lowest plasmon is taken as the first energy at which ε₁ rises through zero with an ε₂ under 2, or under 5 if that zero is sharp. The strongest peak of energy loss can lie far higher. Over 8 eV ε₁ often grazes zero, so the plasmon can be many eV wide, and another zero could have counted. Its energy hasn't been tested against measurement."], "values": {"unscreened_plasma_energy_of_free_electrons_eV": 4.03, "least_unscreened_plasma_energy_over_polarisations_eV": 3.71, "polarisation_of_plasmon_and_onset": "along c", "lowest_plasmon_eV": 10.9, "interband_onset_eV": null, "reflectance_percent": {"450 nm": 44, "550 nm": 53, "633 nm": 54, "650 nm": 54}, "permittivity_at_633_nm": {"ε1": -1.2, "ε2": 18}, "dip_in_reflectance": {"wavelength_nm": 400, "reflectance_percent": 38}, "interband_ε2": {"0.5 eV": 49, "0.75 eV": 35, "1 eV": 24, "1.25 eV": 21, "1.5 eV": 22, "2 eV": 18, "3 eV": 9.7, "5 eV": 9.3}, "plasmonic_quality_−ε1/ε2_at_633_nm": 0.06, "colour_CIELAB": {"L*": 78, "a*": -3, "b*": 8, "C*": 9}, "sunlight_absorbed_by_an_opaque_piece_percent": 43, "daylight_through_a_10_nm_film_percent": 27, "width_of_hyperbolic_range_eV": 0.0, "absorption_of_a_small_sphere_in_water_um2_per_um3": {"400 to 700 nm": 19, "700 to 1350 nm": 6.5}, "mean_interband_ε2_from_800_to_2500_nm": 28}, "structure": {"cell": {"a": 4.838, "c": 6.936}, "sites": [["Li", "1a", 0, 0, 0], ["Y", "4i", 0, 0.5, 0.261], ["Ru", "1b", 0, 0, 0.5], ["Ru", "1c", 0.5, 0.5, 0], ["Ru", "1d", 0.5, 0.5, 0.5]], "relaxed_in": "r²SCAN", "starting_structure": "a calculated one from the Alexandria database"}, "ground_state": {"method": "r²SCAN", "program": "dft", "energy_above_hull_meV_per_atom": 0, "magnetic_order": "none"}, "notes_on_the_results": {"notes": ["The free electrons' plasma energy is 4.03 eV (3.7 across c and 4.6 along c). The plasmon is given for light polarised along c, where the crystal conducts best. That polarisation's ε₁ first rises through zero at 1.41 eV, but with an ε₂ of 16 that is too damped to count as a plasmon. The lowest zero that is sharp, or has little loss, is the plasmon at 10.90 eV.", "Up to 8 eV, the mean ε₂ of the transitions between bands has a local peak of 13 at 3.9 eV. For light polarised along c, the ε₂ of the transitions between bands is already over 1 at 0.3 eV, the lowest energy that is looked at, so no onset is given. A clear window, in which it stays under 1 just above the plasmon, is looked for only where the plasmon lies under 5 eV.", "At 633 nm, by axis, ε is −2.6 + 20i across c and 1.6 + 16i along c. Depending on the polarisation, it reflects 56% across c and 49% along c, a contrast of 7 points.", "The absorption of a small sphere of it in water has no strong, clear peak between 0.5 and 5 eV, but rises to 58 μm² per μm³ by 5 eV. The sphere's plasmon needs ε₁ near −3.5 and a small ε₂.", "From 1.41 eV to 2.30 eV, ε₁ is negative for one polarisation and positive for another, and that is the widest of several such stretches. But to count as hyperbolic it has to be larger in size than ε₂ in both, and no such range is 0.05 eV wide. Within that stretch it comes nearest at 1.96 eV, where ε is −2.6 + 20i across c and 1.6 + 16i along c."]}, "run_times": {"this_property": ["r²SCAN single point with independent-particle optics (8 atoms, 392 k-points, 196-point k-mesh for the optics, 130 bands, k·p interpolation between the k-points): 70 s on 4 vCPUs (Intel Xeon)."]}}